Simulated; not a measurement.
{"fragment": "CH2C(C)CH", "formula": "C4H3", "face": "RuAl(100)", "about": "Part of a network of reactions for the thermal atomic layer deposition of RuAl on itself. The slab was cut from the crystal at rev-vdW-DF2's lattice (a = 2.993 Å), and is 8.8 Å thick, with its lowest 57% of atoms held and Al outermost. In rev-vdW-DF2 it had the lowest surface energy of 8 endings of 5 low-index faces that aren't polar, each in its smallest cell, at chemical potentials midway between those of the film's equilibria with its two neighbouring solids. In rev-vdW-DF2's tests of this slab with Cl, CO and an adatom, a finer k-mesh than the energies' moved an energy of adsorption by up to 0.02 eV (0.9%), a wider cell (where the site was the same) by 0.02 eV (0.9%), and more held layers by 0.02 eV (1.2%), where the percentages are of those energies' mean size.", "method": "Plane-wave PAW DFT. rev-vdW-DF2 made the structures and vibrations, from starts that learned potentials proposed, and r²SCAN+rVV10, optB88-vdW and RPBE are single points on those structures. optB88-vdW is close kin to rev-vdW-DF2, so their agreement shows little, and RPBE has no dispersion, so it binds large fragments too weakly. A star marks what is adsorbed. Each fragment is alone in its cell on a clean face, where a film that grows is crowded and rough. Energies are electronic, with no zero-point energy unless they say so. The slab is Al48Ru36, with its lowest 48 atoms held, in a cell of 1.07 nm² by 25 Å, with a dipole correction. Its k-mesh is 2×2 shifted for structures and 3×3 for energies, which are extrapolated from a Gaussian smearing of 0.2 eV. Each energy had a search for lower electronic states. rev-vdW-DF2's also tested for a magnet, and the other methods have spin only where it found one. Free molecules and solids were relaxed in rev-vdW-DF2 too, in cells and meshes of their own, and each method has one cutoff for them and the slab. Atoms count as bonded within 1.22 times the sum of their covalent radii plus 0.1 Å, and hollows of different stacking aren't told apart. Wavenumbers are with the slab held still, so by the reduced mass the stretch of a bond to one of its atoms is too low, by up to about half where that atom is much the lighter.", "search": "The learned potential PET-MAD relaxed 112 starts, which were made by docking it at random sites. It then tried 64 changes to the lowest. Another learned potential relaxed 144 more starts. DFT relaxed 5 of the proposed structures.", "known_errors": ["Against 9 binding energies of H, O and small molecules on Ru, Rh and Ir, derived from measurements, the mean absolute error was 0.33 eV (29% of the mean size) in rev-vdW-DF2, 0.49 (43%) in r²SCAN+rVV10, 0.33 (29%) in optB88-vdW and 0.29 (25%) in RPBE. In rev-vdW-DF2, all of them were too strong. RPBE's error is mostly that of NH₃ and two alkanes, which it binds too weakly or not at all. In rev-vdW-DF2, 7 differences between them of over 0.2 eV (0.61 on average) were 25% off, and 100% had the right sign. So rev-vdW-DF2 missed our pass mark (0.2 eV and 25%, with differences under 50% off and 85% right in sign). Trends between faces are barely tested. No measured case had a halogen, a precursor or a large ligand, or was on Mo or a compound.", "A random 75 early fragments were searched again, about three times as hard and from another seed. In rev-vdW-DF2 that found a state over 0.1 eV lower (3% of a mean formation energy) in 6 of them, by at most 0.8 eV. The larger ones among them had had about 50 to 65 starts on PET-MAD, where later ones have 112."], "first_starts_that_became_something_else_on_PET-MAD": {"cyclo[C(CH2)CCH]*": 45, "cyclo[C(CH)CCH2]*": 3, "CH2CHCC*": 2, "cyclo[C(C)CH2CH]*": 2, "others": 1}, "formation_energy_eV": {"reaction": "4 CH4(g) → CH2C(C)CH* + 6.5 H2(g)", "rev-vdW-DF2": 5.83, "r²SCAN+rVV10": 6.69, "optB88-vdW": 5.73, "RPBE": 7.01, "range": "1.28 eV, 20% of their mean size (0.96 eV without RPBE)", "signs": "agree"}, "in_rev-vdW-DF2": {"bonded": "C to 2 Al and 2 Ru; C to 1 Al (×2); C to 2 Al", "bonds_to_the_slab_Å": {"C1–Al(s)": [1.89, 2.04], "C1–Ru(s)": [2.06, 2.23], "C2–Al(s)": [2.26], "C3–Al(s)": [2.09, 2.12], "C5–Al(s)": [2.11]}, "own_bonds_Å": {"C1–C2": 1.45, "C2–C3": 1.45, "C3–H4": 1.1, "C2–C5": 1.46, "C5–H6": 1.09, "C5–H7": 1.1}, "bader_charge_e": -3.05, "bader_charges_e": {"C1": -1.36, "C2": -0.1, "C3": -1.09, "H4": -0.01, "C5": -0.51, "H6": 0.01, "H7": 0.01}, "work_function_eV": {"clean": 3.36, "with_it": 3.74}, "d_band_centre_of_the_bonded_atoms_when_clean_eV": -1.24, "largest_move_of_a_slab_atom_Å": 0.62, "poses_and_their_eV_above_it_on_the_structures_mesh": [["C to 2 Al and 2 Ru; C to 1 Al (×2); C to 2 Al", 0.0], ["C to 2 Al and 1 Ru; C to 1 Al (×3)", 0.18]], "structure_Å": "C1 0.00 0.00 0.37; C2 -0.01 0.70 1.64; C3 0.96 1.78 1.72; H4 1.07 2.23 2.72; C5 -1.22 0.54 2.43; H6 -1.37 1.20 3.28; H7 -1.50 -0.51 2.63; Ru(s) 0.56 0.88 -1.40; Ru(s) -1.06 -1.40 -1.00; Al(s) -1.93 0.68 0.44; Al(s) 1.27 -1.39 0.17; Al(s) 0.20 2.92 0.14; Al(s) 2.42 1.41 0.24"}, "run_times": ["a search for a fragment's poses with the learned potential PET-MAD (91 atoms): 434 s on 16 vCPUs (AMD EPYC).", "relaxations with a learned potential, and not DFT (91 atoms): 19 s on one shared H100.", "rev-vdW-DF2 relaxation of a slab, 6 runs (84 to 91 atoms): 28 to 256 s each on 16 vCPUs (AMD EPYC).", "rev-vdW-DF2 single point on a slab, with a search for lower electronic states, 3 runs (84 to 91 atoms): 19 to 307 s each on 16 vCPUs (AMD EPYC).", "r²SCAN+rVV10 single point on a slab, with a search for lower electronic states, 2 runs (84 to 91 atoms): 89 to 171 s each on 16 vCPUs (AMD EPYC).", "optB88-vdW single point on a slab, with a search for lower electronic states, 2 runs (84 to 91 atoms): 42 to 80 s each on 16 vCPUs (AMD EPYC).", "RPBE single point on a slab, with a search for lower electronic states, 2 runs (84 to 91 atoms): 21 to 47 s each on 16 vCPUs (AMD EPYC).", "rev-vdW-DF2 force constants of an adsorbate by finite differences in the DFT code, 2 runs (91 atoms): 276 to 365 s each on 16 vCPUs (AMD EPYC)."]}